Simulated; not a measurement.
{"property": "adsorption energy", "adsorbate": "BCl3", "adsorbate_name": "boron trichloride", "adsorbate_formula": "BCl3", "surface": "a free monolayer of MoSe₂", "series": ["Adsorption of BCl3 on layered materials, changing the material"], "definition": "The energy of the slab with one adsorbate, less those of the relaxed clean slab and the free adsorbate, so that a negative one means binding. It has no zero-point, thermal or spin–orbit term.", "method": "Plane-wave PAW DFT, with a dipole correction and Gaussian smearing of 0.01 eV, extrapolated to none. r²SCAN+rVV10 relaxed the slabs at a cutoff of 570 eV with a shifted 2×2 mesh. rev-vdW-DF2, RPBE-D3, HSE06-D3 and ωB97M-V are self-consistent single points on those structures, at 510 eV (570 for ωB97M-V). D3 is the dftd3 library's, with zero damping for RPBE and Becke–Johnson damping for HSE06. The free adsorbate is in a box, at Γ. The DFT code's cutoffs are the middle of a smooth edge, and its single points have its search for lower electronic states. The slab's runs have no spin, and that with the adsorbate was tested for a magnetic state.", "slab": "The sheet has the bulk crystal's lattice, and one atom is held so that it can't drift. Its cell has 32 Se and 16 Mo, and one adsorbate on one side, which is 0.66 per nm².", "search": "The learned potential PET-MAD with D3 and another learned potential proposed poses from 208 starts and 48 further moves. DFT took a few steps in 10 trials, and went on to relax 4. The search was for the whole molecule, and didn't look for its reactions, whose products may lie much lower. Starts were put in contact, so a barrier may lie between the gas and a structure here.", "known_errors": "Against 9 measured energies of hydrocarbons, N₂ and CO on graphite or graphene, r²SCAN+rVV10 passed our check. It missed them by 0.01 eV on average (3% of their mean), and changes between like cases by 0.02 eV (7%). The other methods' errors in the energies were 6% in rev-vdW-DF2 and 6% in RPBE-D3. None of those adsorbates had B or Cl, so this case counts as unchecked. In 76 adsorptions of molecules on silicon and, less often, its oxide and nitride, mostly weak ones, the mean differences from our values corrected to CCSD(T) were 8% (0.05 eV) for r²SCAN+rVV10, 10% for rev-vdW-DF2, 12% for ωB97M-V, 15% for RPBE-D3 and 17% for HSE06-D3. In 70 random cases, two searches that were at least as thorough as this one differed by over 0.05 eV in five (by up to 1.2 eV, or about 50%), and in a sixth only one of them found a minimum with the molecule whole. So a lower structure is missed in a few per cent or more. In 25 cases, 1.3 to 2 times the area moved the energy by 0.02 eV on average (1%), and 0.19 at most. In 27 cases on nine crystalline faces, a slab half as thick again moved it by 0.01 eV on average (1%) and 0.08 at most, but on rutile TiO₂(110) the thickness moved it by up to 0.3 eV (12%).", "adsorption_energy_eV": {"r²SCAN+rVV10": -0.36, "rev-vdW-DF2": -0.34, "RPBE-D3": -0.4, "HSE06-D3": -0.56, "ωB97M-V": -0.44}, "agreement": "The 5 functionals agree on the sign. They span 0.22 eV, or 61% of r²SCAN+rVV10's value.", "in_r²SCAN+rVV10": {"geometry": {"about": "A bond here is a distance within 0.4 Å of the sum of two covalent radii, or 0.3 Å with H.", "binding": "No atom of it is within bonding distance of the surface, and it has no ordinary hydrogen bond.", "pair_that_comes_nearest_to_a_bond_ang": {"adsorbate B to surface Se": 3.37}, "height_of_its_lowest_B_over_the_outermost_Se_ang": 3.36, "its_most_changed_bonds_free_and_adsorbed_ang": {"B–Cl": [[1.739, 1.742], [1.739, 1.741], [1.739, 1.741]]}, "largest_move_in_the_slab_but_for_H_ang": {"Se": 0.01}, "shortest_distance_to_its_periodic_images_ang": 10.21}, "parts_of_the_energy_eV": {"straining_the_slab": 0.0, "straining_the_adsorbate": 0.0, "joining_the_two_in_those_shapes": -0.36}, "rVV10's_term_within_the_whole_eV": -0.27, "bader_charges_e": {"net_on_the_adsorbate's_atoms": -0.02}, "dipole_of_the_free_adsorbate_debye": 0.0, "shift_of_the_vacuum_level_on_adsorption_eV": -0.01, "vibrations": {"about": "Harmonic and unscaled. The slab is fixed. Modes against the surface are rough, and those under 100 cm⁻¹ aren't listed.", "free_per_cm": [956, 953, 471, 455, 254, 254], "adsorbed_per_cm": [940, 940, 467, 424, 253, 253], "change_of_zero_point_energy_on_adsorption_eV": 0.01}, "structure": {"about": "In Å, from the slab's nearest atom, with z along the outward normal.", "cell_ang": [[13.222, 0.0, 0.0], [-6.611, 11.45, 0.0], [0.0, 0.0, 24.0]], "adsorbate": ["B 0.00 0.00 3.37", "Cl -1.49 0.90 3.38", "Cl -0.03 -1.74 3.39", "Cl 1.52 0.85 3.38"], "nearest_atoms_of_the_slab": ["Se 0.00 0.00 0.00", "Se -1.65 2.86 0.01", "Se 3.31 0.00 0.01", "Se -1.65 -2.86 0.01", "Se 1.65 2.86 0.01", "Se -3.31 0.00 0.01", "Se 1.65 -2.86 0.01", "Mo 1.66 0.95 -1.65", "Mo -1.66 0.95 -1.65", "Mo 0.00 -1.91 -1.65"]}}, "orbital_levels_from_the_vacuum_eV": {"about": "A thin slab's edges differ from a thick crystal's, and may be those of either face. An empty level within 1.2 eV of the vacuum is left out.", "r²SCAN+rVV10": {"clean_slab_over_the_whole_zone": {"highest_filled": -5.58, "lowest_empty": -4.02}, "free_adsorbate": {"highest_filled": -8.0, "lowest_empty": -2.4}, "with_the_adsorbate_on_the_mesh": {"highest_filled": -5.62, "lowest_empty": -3.96, "shares_of_those_on_the_adsorbate": [0.0, 0.0]}}, "HSE06": {"clean_slab_over_the_whole_zone": {"highest_filled": -5.73, "lowest_empty": -3.82}, "free_adsorbate": {"highest_filled": -8.71, "lowest_empty": -2.19}, "with_the_adsorbate_on_the_mesh": {"highest_filled": -5.78, "lowest_empty": -3.77, "shares_of_those_on_the_adsorbate": [0.0, 0.0]}}}, "runs_below": "They are those on the slab with its adsorbate, and any that ran out of memory. The references' had like inputs, and are left out with their warnings. The first steps were stopped after six on purpose, which the DFT code can call a failure.", "run_times": ["relaxations with a learned potential, and not DFT (52 atoms): 25 s on one shared H100.", "search for poses with the learned potential PET-MAD-S 1.6.0 and D3 (52 atoms): 282 s on 16 vCPUs (AMD EPYC).", "r²SCAN+rVV10 first steps from several poses in the DFT code, 3 runs (52 atoms): 297 to 1,196 s each on 8 vCPUs (AMD EPYC, Intel Xeon).", "r²SCAN+rVV10 relaxation, 2 runs (52 atoms): 148 to 301 s each on 8 vCPUs (Intel Xeon).", "r²SCAN+rVV10 forces at displaced structures, for vibrations, in the DFT code (52 atoms): 1,543 s on 8 vCPUs (AMD EPYC).", "r²SCAN+rVV10 single point, 2 runs (52 atoms): 776 to 925 s each on 16 vCPUs (Intel Xeon).", "rev-vdW-DF2 and RPBE single points (52 atoms): 77 s on 8 vCPUs (Intel Xeon).", "run in the DFT code that needed more memory, 2 runs: 459 to 1,867 s each on 8 vCPUs (Intel Xeon).", "HSE06 single point (52 atoms): 866 s on 16 vCPUs (Intel Xeon).", "ωB97M-V single point (52 atoms): 3,066 s on 16 vCPUs (AMD EPYC)."]}